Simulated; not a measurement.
{"formula": "SrCu4P3", "space_group": "P4/mmm", "property": "Bader charges", "method": {"name": "r²SCAN, with Bader's analysis of the density", "program": "our DFT code", "known_error": "In our tests on over 100 crystals, our DFT code's and VASP's mean charges of an element differed by 0.01 e in the median, and by about 0.3 e at most, in perchlorates, where our DFT code's match a calculation with all the electrons."}, "notes": ["A Bader charge is not an oxidation state: in a salt it's usually smaller, and in an alloy it also counts how the atoms share the space.", "Our own script averages the atoms' charges, and gives any maximum of the density on a bond between two like atoms of a non-metal or metalloid to those atoms.", "Electrons between the atoms, as in an electride, count as an atom's unless the density has a maximum there."], "values": {"mean_charges_e": {"Sr": 1.37, "Cu": 0.26, "P": -0.81}, "mean_basin_volumes_Å3": {"Sr": 16.2, "Cu": 12.6, "P": 18.7}}, "structure": {"cell": {"a": 4.068, "c": 7.412}, "sites": [["Sr", "1a", 0, 0, 0], ["Cu", "4i", 0, 0.5, 0.3276], ["P", "1b", 0, 0, 0.5], ["P", "2h", 0.5, 0.5, 0.1552]], "relaxed_in": "r²SCAN", "starting_structure": "a calculated one from the Alexandria database"}, "ground_state": {"method": "r²SCAN", "program": "our DFT code", "energy_above_hull_meV_per_atom": 9, "magnetic_order": "none"}, "run_times": {"this_property": ["Our DFT code, r²SCAN single point with Bader charges (8 atoms, 720 k-points): 20 s on 4 vCPUs (AMD EPYC)."]}}